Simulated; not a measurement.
{"material": "amorphous SiO₂/largely crystalline HfO₂ with an oxide layer of 50% La and 50% U", "family": "dipole layers between amorphous silica and largely crystalline hafnia", "design": {"dopant": "U", "codopant": "La", "share": 50}, "added_cations_1e14_per_cm2": {"La": 3.63, "U": 3.63}, "method": "Learned potentials made this structure. NEP89 quenched the two films, and PET-MAD relaxed them, and then, with every mass set to 25 u, melted the middle of the stack at 5000 K, held it at 3200 K for 4.5 ps, cooled it to 1400 K in 9 ps and then to 100 K, and relaxed it. r²SCAN at 500 eV (PAW, Γ point, dipole correction) then relaxed it for up to 12 steps, towards 0.12 eV/Å. Atoms tagged 0 stayed where the potentials put them, and those tagged 2 moved as one body. The undoped stacks' and crystalline oxides' values were calculated beforehand in the DFT code, with the same PAW files. A threshold shift is the vacuum step of a blank, which is the same stack with a layer of HfO₂, less this stack's.", "check_against_measurements": "This method missed its check: for six elements, differences between mean shifts were 0.32 V off, where 0.25 was allowed and predicting no change gives 0.44. That supports a large change's direction, and not its size. The other quantities are unchecked. No measured shift was compared for U.", "limits": "There is no silicon channel, gate metal or fixed charge, and the layer was put at the interface by hand. The potentials have no explicit long-range electrostatics. PET-MAD's energies favour large dipoles more than r²SCAN's do, so it probably exaggerates differences between layers. The slab's free faces can set its gap. The melt's height is fixed by an assumed volume for each oxide, which the added thickness mostly repeats.", "note": "This is one small glass. Its step scatters from glass to glass by 0.6 to 1.2 V, depending on the layer, so only the mean of many is a prediction. A state's shares are as the DFT code divides it among the atoms, and another division would give other shares.", "zero_of_the_shifts": "The blank only adds HfO₂ to HfO₂, which should shift nothing, yet its vacuum step lies 0.26 ± 0.05 V from that of the stack with no layer, for an unknown cause. So the zero of these shifts is unsure by about that much, and those from the blank were mostly more negative than the measured ones.", "threshold_shift_of_all_cells_V": {"mean": -0.339, "standard_error": 0.064, "cells": 125, "mean_from_the_stack_with_no_layer": -0.081}, "r2SCAN": {"vacuum_step_hafnia_less_silica_eV": -1.643, "slab_gap_eV": 1.26, "highest_filled_state_shares": {"O": 0.95, "Si": 0.0, "Hf": 0.05, "U": 0.0, "La": 0.0}, "lowest_empty_state_shares": {"O": 0.11, "Si": 0.0, "Hf": 0.0, "U": 0.89, "La": 0.0}, "threshold_shift_V": -0.301, "largest_force_left_eV_per_angstrom": 0.099, "dopants": {"La": {"effective_coordination_number": 5.68, "oxygen_bond_angstrom": 2.454, "share_of_its_oxygens_on_Si": 0.56, "share_of_its_oxygens_on_Hf": 0.4}, "U": {"effective_coordination_number": 4.39, "oxygen_bond_angstrom": 2.011, "share_of_its_oxygens_on_Si": 0.25, "share_of_its_oxygens_on_Hf": 0.65}}, "Si_O_Si_bridges": 41, "oxygens_on_one_Si": 14, "O_O_bonds": 0}, "structure_from_the_learned_potentials": {"cell_angstrom": [10.5, 10.5, 30.0], "elements": "O O O O O Si Si O Si Si Si Si O O O O O O Si O O O Si O Si Si O Si Si O O O O O O Si O O O O Si O O O O Si Si Si O O O Si Si Si O O O O O O O Si O O O Si O O Si Si O O Hf Hf O Hf Hf O Hf O O O O O Hf O O O O Hf O O Hf Hf Hf Hf Hf O Hf O O Hf Hf O O O O O O O O Hf O O Hf O Hf O O O O O Hf O O Hf O O O O O Hf O O O O Hf O Hf O O O Hf O O U O U La O O O O O O O O O O U O U La O O La La O O O", "tags": "11100010101011010011110001001100010111001110101101010011110111000111000021212112221112111112212111112221211122222222222121111112212221112112122211111111111111111111111111", "positions_angstrom": [[6.295, 2.026, 11.802], [1.095, 7.96, 9.419], [7.877, 6.894, 12.267], [3.056, 2.138, 5.228], [9.836, 2.84, 7.521], [6.588, 8.017, 8.478], [9.435, 6.349, 12.308], [6.633, 6.939, 7.274], [2.656, 8.235, 9.184], [5.746, 5.693, 6.786], [6.558, 0.548, 15.775], [9.728, 3.36, 5.967], [8.983, 10.255, 10.513], [2.39, 0.14, 11.205], [7.892, 8.933, 8.323], [3.436, 8.32, 10.618], [4.562, 0.267, 6.396], [6.863, 2.815, 7.461], [7.348, 3.252, 12.068], [1.665, 2.701, 11.756], [2.52, 2.681, 14.719], [6.624, 7.14, 9.875], [1.737, 2.535, 6.062], [1.404, 1.349, 7.138], [3.181, 6.99, 6.641], [0.588, 6.46, 9.864], [0.522, 5.616, 8.47], [4.098, 9.515, 7.262], [8.982, 0.598, 11.92], [4.143, 5.287, 10.429], [2.936, 9.624, 8.414], [5.341, 8.984, 8.151], [10.031, 4.957, 6.092], [0.095, 0.747, 12.214], [1.696, 6.51, 6.24], [1.26, 1.304, 11.128], [4.283, 9.335, 12.818], [10.044, 7.148, 13.59], [3.284, 7.019, 8.276], [5.412, 4.876, 8.147], [3.748, 9.784, 11.409], [0.635, 1.508, 9.627], [5.306, 2.674, 9.706], [1.871, 3.975, 6.83], [7.415, 1.932, 15.528], [6.883, 3.196, 5.866], [3.693, 3.796, 14.575], [6.681, 3.351, 15.094], [3.531, 8.483, 6.139], [7.185, 3.719, 13.618], [0.426, 2.668, 5.106], [6.748, 6.25, 11.258], [5.512, 3.273, 8.261], [0.095, 1.511, 8.094], [9.734, 6.67, 10.709], [8.708, 2.305, 11.87], [1.579, 5.851, 10.977], [9.584, 4.787, 12.577], [6.562, 4.777, 5.737], [4.903, 0.108, 10.606], [8.063, 10.357, 12.965], [8.334, 10.335, 9.04], [9.449, 0.382, 7.996], [4.343, 6.039, 6.061], [8.344, 2.953, 5.259], [5.896, 1.342, 10.384], [7.047, 0.795, 9.363], [0.636, 4.93, 15.121], [0.892, 5.282, 6.932], [4.426, 1.811, 6.019], [4.299, 2.592, 7.442], [5.72, 2.302, 5.171], [7.418, 1.763, 24.464], [1.603, 8.707, 17.411], [2.165, 0.619, 24.883], [9.874, 5.495, 19.399], [3.917, 1.769, 24.463], [3.905, 4.3, 13.091], [3.805, 3.235, 20.705], [2.162, 5.873, 24.891], [0.414, 3.022, 22.885], [9.165, 8.312, 24.833], [10.098, 2.826, 16.265], [9.184, 1.842, 20.841], [8.883, 9.192, 17.266], [5.67, 0.619, 24.887], [1.646, 6.876, 16.407], [0.441, 6.59, 20.594], [10.368, 8.861, 18.675], [0.383, 8.486, 20.653], [4.136, 4.624, 19.394], [0.412, 5.548, 23.076], [3.913, 7.023, 24.461], [7.654, 3.186, 20.784], [9.166, 9.68, 23.354], [7.282, 8.034, 20.691], [2.881, 0.008, 19.713], [4.305, 6.778, 17.547], [0.43, 2.768, 20.816], [9.062, 9.125, 21.197], [9.163, 5.871, 24.894], [0.414, 1.766, 24.464], [5.666, 9.684, 23.358], [2.352, 8.194, 19.255], [5.665, 5.875, 24.89], [1.925, 9.691, 21.248], [7.368, 9.026, 18.765], [5.75, 3.82, 21.269], [7.417, 0.298, 23.066], [5.664, 3.061, 24.838], [9.166, 3.057, 24.846], [2.164, 9.686, 23.355], [2.162, 8.314, 24.827], [0.414, 8.274, 22.874], [7.416, 7.02, 24.463], [0.414, 0.301, 23.068], [9.164, 4.43, 23.372], [7.424, 3.02, 22.885], [5.661, 8.315, 24.833], [3.087, 9.01, 15.993], [3.916, 8.275, 22.875], [2.074, 1.763, 20.366], [3.711, 7.111, 15.55], [4.538, 9.551, 18.881], [10.002, 5.513, 17.332], [10.24, 6.812, 15.545], [4.473, 1.388, 19.935], [7.42, 8.27, 22.877], [3.914, 5.547, 23.078], [5.712, 0.849, 17.161], [3.918, 0.301, 23.071], [5.665, 4.435, 23.368], [2.167, 3.06, 24.838], [6.101, 9.745, 21.069], [7.999, 4.212, 18.893], [9.279, 4.406, 21.19], [0.413, 7.022, 24.46], [5.08, 3.076, 15.143], [3.737, 6.556, 19.371], [9.164, 0.614, 24.884], [2.523, 2.933, 17.408], [7.417, 5.547, 23.077], [2.162, 4.433, 23.367], [3.917, 3.023, 22.881], [7.23, 4.297, 16.274], [8.756, 2.738, 17.601], [5.575, 7.056, 20.067], [6.059, 0.194, 19.197], [6.694, 6.291, 17.507], [0.014, 3.466, 18.92], [7.528, 9.788, 15.849], [8.914, 0.775, 17.656], [5.639, 7.252, 15.304], [1.796, 5.481, 18.644], [5.51, 6.699, 12.204], [0.021, 8.85, 16.083], [2.082, 4.154, 21.287], [8.3, 6.719, 19.56], [7.063, 4.616, 11.159], [1.51, 4.471, 16.977], [2.962, 6.858, 13.571], [3.481, 6.044, 11.899], [3.459, 0.869, 15.977], [3.42, 5.011, 15.632], [7.111, 1.925, 19.256], [0.29, 3.135, 13.468], [6.424, 8.762, 13.592], [2.097, 0.135, 17.903], [8.453, 7.363, 16.44], [5.411, 0.257, 14.718]]}, "structure_after_r2SCAN": {"cell_angstrom": [10.5, 10.5, 30.0], "elements": "O O O O O Si Si O Si Si Si Si O O O O O O Si O O O Si O Si Si O Si Si O O O O O O Si O O O O Si O O O O Si Si Si O O O Si Si Si O O O O O O O Si O O O Si O O Si Si O O Hf Hf O Hf Hf O Hf O O O O O Hf O O O O Hf O O Hf Hf Hf Hf Hf O Hf O O Hf Hf O O O O O O O O Hf O O Hf O Hf O O O O O Hf O O Hf O O O O O Hf O O O O Hf O Hf O O O Hf O O U O U La O O O O O O O O O O U O U La O O La La O O O", "tags": "11100010101011010011110001001100010111001110101101010011110111000111000021212112221112111112212111112221211122222222222121111112212221112112122211111111111111111111111111", "positions_angstrom": [[6.348, 2.021, 11.786], [1.11, 7.977, 9.413], [7.916, 6.901, 12.255], [3.056, 2.138, 5.228], [9.836, 2.84, 7.521], [6.588, 8.017, 8.478], [9.48, 6.378, 12.279], [6.633, 6.939, 7.274], [2.67, 8.238, 9.183], [5.746, 5.693, 6.786], [6.648, 0.55, 15.761], [9.728, 3.36, 5.967], [8.993, 10.237, 10.515], [2.432, 0.133, 11.174], [7.892, 8.933, 8.323], [3.468, 8.313, 10.613], [4.562, 0.267, 6.396], [6.863, 2.815, 7.461], [7.407, 3.244, 12.021], [1.755, 2.696, 11.718], [2.637, 2.737, 14.676], [6.648, 7.15, 9.877], [1.737, 2.535, 6.062], [1.404, 1.349, 7.138], [3.181, 6.99, 6.641], [0.616, 6.475, 9.843], [0.522, 5.616, 8.47], [4.098, 9.515, 7.262], [9.042, 0.621, 11.891], [4.201, 5.308, 10.424], [2.936, 9.624, 8.414], [5.341, 8.984, 8.151], [10.031, 4.957, 6.092], [0.155, 0.768, 12.186], [1.696, 6.51, 6.24], [1.316, 1.304, 11.093], [4.294, 9.348, 12.833], [10.115, 7.179, 13.545], [3.284, 7.019, 8.276], [5.412, 4.876, 8.147], [3.782, 9.775, 11.408], [0.644, 1.512, 9.622], [5.308, 2.667, 9.706], [1.871, 3.975, 6.83], [7.523, 1.935, 15.572], [6.883, 3.196, 5.866], [3.851, 3.809, 14.517], [6.817, 3.349, 15.068], [3.531, 8.483, 6.139], [7.314, 3.677, 13.587], [0.426, 2.668, 5.106], [6.785, 6.254, 11.246], [5.512, 3.273, 8.261], [0.095, 1.511, 8.094], [9.767, 6.696, 10.69], [8.771, 2.321, 11.778], [1.636, 5.873, 10.933], [9.626, 4.817, 12.544], [6.562, 4.777, 5.737], [4.96, 0.084, 10.622], [8.152, 10.426, 12.99], [8.344, 10.328, 9.037], [9.449, 0.382, 7.996], [4.343, 6.039, 6.061], [8.344, 2.953, 5.259], [5.92, 1.341, 10.375], [7.069, 0.802, 9.355], [0.774, 4.958, 15.01], [0.892, 5.282, 6.932], [4.426, 1.811, 6.019], [4.299, 2.592, 7.442], [5.72, 2.302, 5.171], [7.586, 1.656, 24.395], [1.737, 8.688, 17.352], [2.334, 0.512, 24.814], [10.025, 5.434, 19.328], [4.086, 1.663, 24.394], [4.083, 4.301, 13.035], [3.964, 3.175, 20.635], [2.33, 5.766, 24.822], [0.583, 2.916, 22.816], [9.334, 8.206, 24.763], [10.291, 2.796, 16.108], [9.363, 1.755, 20.81], [9.062, 9.223, 17.192], [5.838, 0.512, 24.817], [1.761, 6.859, 16.363], [0.609, 6.511, 20.5], [10.517, 8.835, 18.62], [0.555, 8.406, 20.587], [4.274, 4.59, 19.358], [0.581, 5.441, 23.007], [4.081, 6.916, 24.392], [7.826, 3.068, 20.726], [9.334, 9.574, 23.285], [7.465, 7.961, 20.627], [3.021, -0.047, 19.656], [4.436, 6.743, 17.475], [0.598, 2.694, 20.755], [9.231, 9.026, 21.129], [9.331, 5.764, 24.825], [0.583, 1.659, 24.395], [5.835, 9.577, 23.289], [2.494, 8.148, 19.186], [5.833, 5.768, 24.821], [2.09, 9.619, 21.185], [7.55, 9.018, 18.71], [5.92, 3.71, 21.189], [7.586, 0.191, 22.997], [5.833, 2.954, 24.769], [9.334, 2.951, 24.777], [2.333, 9.58, 23.286], [2.33, 8.207, 24.758], [0.582, 8.167, 22.805], [7.584, 6.913, 24.394], [0.582, 0.194, 22.999], [9.333, 4.323, 23.302], [7.593, 2.914, 22.816], [5.83, 8.208, 24.764], [3.213, 9.003, 15.934], [4.084, 8.168, 22.806], [2.235, 1.7, 20.278], [3.839, 7.124, 15.482], [4.694, 9.47, 18.826], [10.098, 5.4, 17.245], [10.37, 6.81, 15.484], [4.638, 1.302, 19.907], [7.588, 8.163, 22.807], [4.082, 5.44, 23.009], [5.761, 0.811, 17.124], [4.087, 0.194, 23.001], [5.833, 4.328, 23.299], [2.335, 2.954, 24.769], [6.277, 9.665, 21.007], [8.138, 4.097, 18.827], [9.44, 4.319, 21.095], [0.582, 6.915, 24.391], [5.214, 3.092, 15.136], [3.893, 6.517, 19.298], [9.332, 0.507, 24.815], [2.681, 2.912, 17.353], [7.585, 5.44, 23.008], [2.33, 4.327, 23.298], [4.085, 2.916, 22.812], [7.424, 4.328, 16.19], [8.984, 2.788, 17.489], [5.746, 7.014, 19.951], [6.195, 0.124, 19.14], [6.825, 6.322, 17.415], [0.153, 3.368, 18.818], [7.618, 9.797, 15.862], [9.192, 0.82, 17.532], [5.759, 7.296, 15.236], [1.939, 5.404, 18.523], [5.551, 6.735, 12.182], [0.177, 8.873, 16.011], [2.23, 4.071, 21.211], [8.461, 6.659, 19.45], [7.096, 4.624, 11.149], [1.678, 4.425, 16.839], [3.004, 6.836, 13.568], [3.532, 6.055, 11.884], [3.544, 0.856, 15.87], [3.564, 5.015, 15.582], [7.314, 1.783, 19.179], [0.361, 3.174, 13.384], [6.497, 8.81, 13.514], [2.262, 0.103, 17.849], [8.621, 7.386, 16.401], [5.533, 0.304, 14.662]]}, "run_times": ["melt and quench of 2 cells with the learned potential PET-MAD, 64 runs (170 atoms): 2,102 to 7,234 s each on 4 vCPUs (AMD EPYC, Intel Xeon).", "r²SCAN relaxation, 128 runs (170 atoms): 391 to 4,549 s each on 16 vCPUs (AMD EPYC, Intel Xeon).", "HSE06 single point, 4 runs (170 atoms): 601 to 2,364 s each on 16 vCPUs (AMD EPYC, Intel Xeon)."]}